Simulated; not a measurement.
{"formula": "CsAg2BiCl6", "space_group": "R3", "property": "relaxed structure and formation energy", "method": {"name": "r²SCAN+rVV10", "program": "dft"}, "notes": ["A learned potential took the relaxation's first steps, and DFT finished it. No distortion of lower symmetry was looked for, except any that an order of spins or orbitals brings, so the crystal may be unstable against one.", "The values with spin–orbit coupling rest on a further run, with no atom moved. All the others leave it out. In our tests on four compounds of Pb, formation energies lay 0.12 eV per atom below measured enthalpies on average without the coupling, and 0.03 below with it.", "The hull is built from a list of measured and predicted phases of these elements, in the same method. Most of those were relaxed by a learned potential and then loosely by DFT, which in a few left the potential's cell as it was.", "In our tests the cohesive energies of 22 transition metals missed by 0.4 eV per atom on average, and a compound carries its elements' errors in proportion.", "Without spin–orbit coupling, which lowers free atoms of Tl, Pb, Bi and Po, the cohesive energy is too high.", "A label such as Ag1 counts that element's sites, in the structure's order.", "The formation energy is relative to bcc Cs, fcc Ag, rhombohedral Bi and Cl₂ molecules.", "Our list of phases has no other structure of this formula, so none was compared.", "r²SCAN+rVV10 puts Cu's and Ag's filled d levels too high, so such a compound's gap is typically 1 to 2 eV too narrow, and can close.", "With spin–orbit coupling a gap in r²SCAN+rVV10 is usually too narrow, so it needn't be nearer the real one than the gap without."], "structure": {"cell": {"a": 7.134, "c": 19.278}, "sites": [["Cs", "3a", 0, 0, 0], ["Ag", "3a", 0, 0, 0.2116], ["Ag", "3a", 0, 0, 0.7407], ["Bi", "3a", 0, 0, 0.5455], ["Cl", "9b", 0.0082, 0.3263, 0.8097], ["Cl", "9b", 0.1351, 0.7926, 0.3033]], "relaxed_in": "r²SCAN+rVV10", "before_relaxation": {"source": "a calculated one from the Alexandria database", "space_group": "R3", "cell": {"a": 7.307, "c": 19.714}, "sites": [["Cs", "3a", 0, 0, 0], ["Ag", "3a", 0, 0, 0.2091], ["Ag", "3a", 0, 0, 0.7401], ["Bi", "3a", 0, 0, 0.5401], ["Cl", "9b", 0.0054, 0.3274, 0.8052], ["Cl", "9b", 0.129, 0.7797, 0.2956]]}}, "values": {"formation_energy_eV_per_atom": -1.235, "energy_above_hull_meV_per_atom": 42, "cohesive_energy_eV_per_atom": 2.99, "band_gap_eV": 2.85, "gap_is_direct": false, "least_direct_gap_eV": 2.88, "density_g_per_cm3": 4.52, "volume_Å3_per_atom": 28.32, "magnetic_order": "none", "formation_energy_with_spin_orbit_eV_per_atom": -1.191, "band_gap_with_spin_orbit_eV": 1.99, "least_direct_gap_with_spin_orbit_eV": 2.01, "dimensions_of_bonding": 3, "is_polar": true, "nearest_neighbours_Å": {"Ag–Cl": 2.66, "Bi–Cl": 2.68, "Cs–Cl": 3.36}, "neighbours": {"Cs": "12 Cl at 3.36 to 4.33 Å and 1 Ag at 4.08 Å", "Ag1": "6 Cl (3 at 2.72 and 3 at 2.77 Å) [AgCl₆ octahedron, angles 78 to 102°]", "Ag2": "6 Cl (3 at 2.66 and 3 at 2.85 Å) [AgCl₆ octahedron, angles 76 to 105°]", "Bi": "6 Cl (3 at 2.68 and 3 at 2.80 Å)", "Cl1": "2 Ag at 2.66 and 2.72 Å, 1 Bi at 2.80 Å and 2 Cs at 3.64 and 4.33 Å", "Cl2": "1 Bi at 2.68 Å, 2 Ag at 2.77 and 2.85 Å and 2 Cs at 3.36 and 3.87 Å"}, "shortest_distances_of_other_pairs_Å": {"Ag–Bi": 3.76}, "lowest_mixture_of_other_formulas": [{"formula": "AgCl", "space_group": "Fm-3m", "share_of_atoms": 0.333, "formation_energy_eV_per_atom": -0.673, "structure_is_from": "the Materials Project"}, {"formula": "CsBi2Cl7", "space_group": "Pnma", "share_of_atoms": 0.333, "formation_energy_eV_per_atom": -1.507, "structure_is_by_analogy": true}, {"formula": "Cs2AgBiCl6", "space_group": "Fm-3m", "share_of_atoms": 0.333, "formation_energy_eV_per_atom": -1.65, "structure_is_from": "the Materials Project"}], "energy_above_that_mixture_meV_per_atom": 42}, "notes_on_the_results": {"notes": ["Through its 6 Cl, Ag1 shares edges with 3 Bi, and corners with 6 Ag (Ag–Cl–Ag 131 to 168°). Through its 6 Cl, Ag2 shares a face with 1 Bi, and corners with 6 Ag (Ag–Cl–Ag 131 to 168°) and 3 Bi. Through its 6 Cl, Bi shares a face with 1 Ag, edges with 3 Ag, and corners with 3 Ag. That count leaves out Cs.", "No moments survive from a start with parallel spins.", "The band gap is indirect, from the zone-boundary point k = (0, 0.5, 1) to Γ. The least direct gap lies at a point near k = (0, 0, 0.29). Here k is in the reciprocal axes of the conventional cell."], "on_the_method": {"known_error": "On compounds with a large volume per atom in our tests, it missed measured formation enthalpies by 0.06 eV per atom and volumes by 1.7% on average. Its competing phases and elements may have used any of our builds. Put on one zero, their energies agreed within 0.13 meV per atom in nine of ten, but about one magnetic run in fifty ended in another state."}}, "run_times": {"relaxation_and_ground_state": ["The learned potential PET-MAD, first guess at the structure, which DFT may not use (10 atoms): 13 s on 4 vCPUs (AMD EPYC).", "r²SCAN+rVV10 single point, 3 runs (10 atoms): from 7 s (25 k-points) to 16 s (162 k-points) on 4 vCPUs, summing to 38 s.", "r²SCAN+rVV10 relaxation (10 atoms, 50 k-points, 6 steps): 5 s on 16 vCPUs (AMD EPYC).", "r²SCAN+rVV10 single point with band energies, 3 runs (10 atoms, 50 k-points): from 12 s (bands at 18 k-points) to 31 s (bands at 41 k-points) on 4 vCPUs, summing to 59 s.", "r²SCAN+rVV10+SOC single point with band energies, 2 runs (10 atoms, 25 k-points): 6 s (with a search for the band edges over many further k-points) and 13 s (bands at 10 k-points) on 16 vCPUs.", "Together these used 14 vCPU-minutes."]}}